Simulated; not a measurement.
{"formula": "Ni2SiO4", "space_group": "Fd-3m", "property": "relaxed structure and ground state", "method": {"name": "revPBE+D3", "program": "dft", "in_general": "The crystal is relaxed with density functional theory in a plane-wave PAW code, using revPBE+D3, with spin. That is revPBE, a GGA functional, with the D3(BJ) correction for dispersion forces. DFT starts from a learned potential's guess (PET-MAD or PET-OMat) where that lies near the starting structure, and from the starting structure too where the guess goes far. A few collinear magnetic orders are tried wherever a moment survives, and the relaxation keeps the starting symmetry unless such an order lowers it. All this is at 0 K, for perfectly ordered crystals, without zero-point energy, spin–orbit coupling or a Hubbard U."}, "caution": "Some of these results are doubtful; see the notes after them.", "values": {"volume_Å3_per_atom": 9.45, "density_g_per_cm3": 5.26, "formation_energy_eV_per_atom": -1.464, "band_gap_eV": 1.34, "least_direct_gap_eV": 1.39, "magnetic_order": "antiferromagnetic", "net_spin_moment_μB_per_formula_unit": 0.0, "largest_atomic_spin_moment_μB": 1.56}, "structure": {"origin_choice": 2, "cell": {"a": 8.088}, "sites": [["Ni", "16c", 0, 0, 0], ["Si", "8b", 0.375, 0.375, 0.375], ["O", "32e", 0.2562, 0.2562, 0.2562]], "relaxed_in": "revPBE+D3", "starting_structure": "a measured one from the Crystallography Open Database", "before_relaxation": {"space_group": "Fd-3m", "origin_choice": 2, "cell": {"a": 8.045}, "sites": [["Ni", "16c", 0, 0, 0], ["Si", "8b", 0.375, 0.375, 0.375], ["O", "32e", 0.2561, 0.2561, 0.2561]]}}, "measured": ["Measured at 293 K: a = 8.045 Å (Yamanaka, Physics and Chemistry of Minerals, 1986; COD 9005817). That crystal was made under high pressure. The relaxed volume is 1.6% larger. In the measured cell, the relaxed fractional coordinates put every atom within 0.01 Å of its measured place."], "notes_on_the_results": {"notes": ["Relaxed Ni₂SiO₄: space group Fd-3m, 14 atoms in the primitive cell, 9.45 Å³ per atom, 5.26 g/cm³", "Neighbours: Ni has 6 O at 2.07 Å [NiO₆ octahedron]. Si has 4 O at 1.66 Å [SiO₄ tetrahedron]. O has 1 Si at 1.66 Å and 3 Ni at 2.07 Å. The shortest Ni–Ni distance is 2.86 Å, Ni–Si 3.35 Å and Si–Si 3.50 Å.", "Formation energy: −1.464 eV per atom, from ferromagnetic fcc Ni (space group Fm-3m), Si (space group Fd-3m) and O₂ molecules.", "D3's coefficients for Ni aren't steady in this crystal. As its lengths go from 85% to 102%, their change moves D3's energy by 28 meV per atom, by the program s-dftd3. In our tests of HSE06+D3, crystals in which it moved by over 8 meV per atom typically came out 2% larger in volume than in r²SCAN+rVV10, and others 3% smaller. So this cell and its energy may be false.", "Magnetism: antiferromagnetic, with no net moment. Spins are opposed in 1/3 of the Ni–Ni pairs at 2.86 Å. The spins form (100) layers 2.0 Å apart, two up and two down. The moments within atomic spheres, whose radii are about 0.4 of each atom's shortest bond and so grow with it, are Ni ±1.56; O ±0.14 and ±0.05 μB.", "This is the lowest state found from seven collinear starts. On the structure relaxed from parallel spins, rougher runs with fewer k-points give the states these energies in meV per Ni, by the share of Ni–Ni pairs that are opposed: this order (1/3 at 2.86 Å and 2/3 at 4.95 Å), −11.1; 1/4 at 2.86 Å and half at 4.95 Å, −8.1; 2/3 at 2.86 Å and 1/3 at 4.95 Å, −4.5; parallel, 0. With each relaxed and with the full k-points, this state lies 11.2 meV per Ni below parallel spins. The list leaves out further states, from +11.7 up.", "Band gap (revPBE+D3): 1.34 eV, indirect. The least direct gap is 1.39 eV. That is in the zone of the magnetic cell, which is twice as large as the crystal's primitive cell and folds its bands."], "on_the_method": {"caveats": ["D3's coefficients for Ni aren't steady in this crystal. As its lengths go from 85% to 102%, their change moves D3's energy by 28 meV per atom, by the program s-dftd3. In our tests of HSE06+D3, crystals in which it moved by over 8 meV per atom typically came out 2% larger in volume than in r²SCAN+rVV10, and others 3% smaller. So this cell and its energy may be false.", "D3's coefficients change steeply with this crystal's size, which may have given it a false cell, energy, modulus or magnetic order."]}}, "run_times": {"this_calculation": ["revPBE+D3 single point, 10 runs: from 3 s (14 atoms, 4×4×4 k-mesh, light settings) to 8 s (28 atoms, 32 k-points, spin-polarised, light settings) on 4 vCPUs (AMD EPYC), summing to 53 s.", "revPBE+D3 single point (28 atoms, 216 k-points, spin-polarised): 11 s on 16 vCPUs (AMD EPYC).", "revPBE+D3 relaxation (14 atoms, 4×4×4 k-mesh, spin-polarised, 5 steps): 5 s on 4 vCPUs (AMD EPYC).", "revPBE+D3 relaxation (28 atoms, 216 k-points, spin-polarised, 4 steps): 20 s on 16 vCPUs (AMD EPYC).", "revPBE+D3 single point with band energies, 2 runs (28 atoms, 216 k-points, spin-polarised): 16 s (bands at 28 k-points) and 56 s (bands at 65 k-points) on 16 vCPUs.", "s-dftd3, D3 dispersion energies at several volumes (14 atoms): 1 s on 4 vCPUs (AMD EPYC).", "Together these used 31 vCPU-minutes."]}}